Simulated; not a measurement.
{"formula": "Bi4Ta3O14", "space_group": "C2/c", "property": "magnetic ground state among collinear orders", "method": {"name": "r²SCAN", "program": "dft", "known_error": "On oxides and halides that come out as metals without a U in our tests, it told rightly whether a magnet has a net moment or is an antiferromagnet in 25 of 44, and gave moments to 32 of 38 that have no magnetic order. Its competing phases and elements may have used one too. Put on one zero, their energies agreed within 0.13 meV per atom in nine of ten, but about one magnetic run in fifty ended in another state."}, "notes": ["The moments are spins alone, and a site's is that within a sphere whose radius is about 0.4 of its atom's shortest bond.", "A label such as Bi1 counts that element's sites, in the structure's order.", "The values with spin–orbit coupling rest on a further run, with no atom moved and the spins started along c. All the others leave it out.", "Without a U, r²SCAN can turn an insulating oxide or halide with moments into a metal.", "r²SCAN can give a metal moments that are too large, or that the real one lacks, and can choose the wrong order."], "caution": "Some of these results are doubtful; see the notes after them.", "values": {"magnetic_order": "ferromagnetic", "kind_of_order_is_decided_in_this_method": false, "net_moment_μB_per_formula_unit": 0.99, "magnetisation_T": 0.039, "site_moments_μB": {"Bi1": 0.05, "O1": 0.06, "O2": 0.12, "O3": 0.07, "O5": 0.06, "O7": 0.08}, "spin_polarisation_at_fermi_level_percent": -77, "with_spin_orbit": {"net_spin_moment_μB_per_formula_unit": 0.97}, "without_it_on_the_same_k_points": {"net_spin_moment_μB_per_formula_unit": 0.98}, "list_of_orders": [{"order": "parallel spins", "energy_meV_per_magnetic_atom": 0}, {"order": "no moments", "energy_meV_per_magnetic_atom": 3.6}]}, "structure": {"cell": {"a": 13.142, "b": 7.599, "c": 12.045, "beta": 101.78}, "sites": [["Bi", "8f", 0.1129, 0.1394, 0.4708], ["Bi", "8f", 0.1194, 0.395, 0.0091], ["Ta", "4e", 0, 0.8493, 0.25], ["Ta", "8f", 0.2469, 0.1142, 0.2414], ["O", "8f", 0.0036, 0.1298, 0.9152], ["O", "8f", 0.0224, 0.3913, 0.4223], ["O", "8f", 0.1103, 0.045, 0.2732], ["O", "8f", 0.1112, 0.3205, 0.78], ["O", "8f", 0.2047, 0.3476, 0.5867], ["O", "8f", 0.2057, 0.3612, 0.216], ["O", "8f", 0.2091, 0.0602, 0.0837]], "relaxed_in": "r²SCAN", "starting_structure": "a calculated one from the Materials Project"}, "ground_state": {"method": "r²SCAN", "program": "dft", "energy_above_hull_meV_per_atom": 69}, "notes_on_the_results": {"notes": ["By their coarse meshes of k-points, the list's energies can be several meV off.", "The polarisation is averaged over about 0.1 eV, and is negative since it favours the minority spin.", "The magnetic order is undecided, since the lowest states are too close to rank with confidence. One of them has no moments, and the values are for another.", "No state is clearly lower than this one, of those found from eight collinear starts. The list's distances and energies, per magnetic atom, are from rougher runs with fewer k-points, on the structure relaxed from parallel spins. With the full k-points, and relaxed only where that promised a gain, the best other state lies 3.9 meV per magnetic atom higher. One rougher run, whose opposed spins are slight within the atomic spheres, ended 0.1 meV per magnetic atom above parallel spins, and isn't counted among the other states. The atoms that count as magnetic here are 3/7 of the O.", "The ground state's Fermi level lies about 0.3 eV below a gap of about 3.3 eV, with 2 holes between them for every 42 atoms. A functional without exact exchange, or a high symmetry, can spread out a carrier that the real crystal traps. The majority spin has a gap of 3.56 eV, with the Fermi level within 0.05 eV of its lower edge."]}}